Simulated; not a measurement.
{"formula": "Nd3Si2S8I", "space_group": "C2/c", "property": "band gap under pressure", "method": {"name": "r²SCAN, from cells of slightly less and more volume with the shape and atoms relaxed, at 0 K", "program": "our DFT code", "known_error": "In our tests of r²SCAN on nine mostly stiff crystals without moments, the gap's dE/d ln V was on average 1.0 eV from the measured one and its dE/dP 7 meV per GPa, though a soft crystal's error per GPa can be many times that; none of those tests used our PAW files with 4f in the core."}, "notes": ["The slopes leave out spin–orbit coupling, which can change them.", "The remaining notes are on the crystal's structure and ground state.", "Nd is calculated as trivalent, with its 4f electrons held in the core, so their moment and levels are left out. Its PAW file is pslibrary's, regenerated with an added f projector that was set by agreement with VASP.", "The gap in r²SCAN is usually too narrow, but the 4f levels that are left out, above all Pr's and Tb's, can really lie inside a wide gap, and make the real one narrower still.", "The ground state's values with spin–orbit coupling are our DFT code's without it, plus the changes that VASP finds in r²SCAN, since our DFT code can't add it with our PAW files that hold 4f electrons in the core."], "caution": "Some of these results are doubtful; see the notes after them.", "structure": {"cell": {"a": 15.977, "b": 7.849, "c": 10.867, "beta": 97.9}, "sites": [["Nd", "4e", 0, 0.098, 0.25], ["Nd", "8f", 0.1986, 0.6227, 0.1818], ["Si", "8f", 0.1598, 0.0368, 0.0293], ["S", "8f", 0.0685, 0.1542, 0.5432], ["S", "8f", 0.1452, 0.2448, 0.1471], ["S", "8f", 0.1494, 0.099, 0.8387], ["S", "8f", 0.2184, 0.431, 0.4148], ["I", "4e", 0, 0.5134, 0.25]], "relaxed_in": "r²SCAN", "starting_structure": "a measured one from the Crystallography Open Database"}, "values": {"gap_slope_with_pressure_meV_per_GPa": null, "gap_slope_with_log_volume_eV": null, "least_direct_gap_slope_with_log_volume_eV": null, "hydrostatic_bulk_modulus_GPa": 52.2}, "ground_state": {"method": "r²SCAN", "program": "our DFT code", "energy_above_hull_meV_per_atom": 0, "band_gap_eV": 2.97, "band_gap_with_spin_orbit_eV": 2.88, "magnetic_order_without_4f_moments": "none"}, "notes_on_the_results": {"notes": ["With 2% less and more volume (steps of 0.02 in ln V), and the shape and atoms relaxed, the pressure changes by +1.11 and −0.97 GPa, which is a bulk modulus of 52.2 GPa. Each 1% of volume changes a by 0.34%, b by 0.34% and c by 0.27%, and the angles too.", "The r²SCAN gap changes by −14 meV when squeezed and by +6 meV when stretched. Those make no single slope. The squeezed side alone gives a dE/d ln V of 0.71 eV and the stretched side 0.28, and neither counts as a result.", "The least direct gap changes by −20 meV when squeezed and by +12 meV when stretched. Those make no single slope. The squeezed side alone gives a dE/d ln V of 1.00 eV and the stretched side 0.59, and neither counts as a result."]}, "run_times": {"this_property": ["Our DFT code, r²SCAN relaxation in a fixed cell, 9 runs (28 atoms, 64 k-points): from 27 s (5 steps) to 91 s (3 steps) on 16 vCPUs, summing to 10 min.", "Our DFT code, r²SCAN single point with band energies, 3 runs (28 atoms, 18 k-points, bands at 31 k-points): 18 to 39 s each on 16 vCPUs (Intel Xeon), summing to 82 s.", "Together these used 3.1 vCPU-hours."]}}